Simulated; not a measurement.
{"formula": "Ba4Ti3O10", "space_group": "Fmm2", "property": "Seebeck coefficient against doping and temperature", "of": {"carriers": "electrons"}, "method": {"name": "Boltzmann equation at a constant relaxation time, on r²SCAN's bands with spin–orbit coupling", "program": "The DFT code and BoltzTraP2 26.3.1", "known_error": "In our only tests with gaps over 1 eV in r²SCAN, on three oxides and TiCoSb, whose gaps reach 2.2 eV, it fell short of all 14 measured coefficients, typically by a third. Our checks add no k-points between the lines that a note describes, so a value can occasionally be off by several times what they show, above all where many bands cross near an edge, as in a supercell."}, "notes": ["Each mass is that of one parabolic band with as many electrons and the same conductivity or Seebeck coefficient.", "While one sign of carrier conducts, the coefficient depends on how the relaxation time changes with energy, and not on its length. The second set of values has scattering in proportion to the density of states, which in doped crystals missed measurements by more, nearly always falling short, and sometimes had the wrong sign.", "Doping only moves the Fermi level in the static crystal's bands, which is crude at 10²¹ per cm³. Phonon drag and polarons are left out, and whether the crystal can be so doped or so heated isn't calculated.", "The remaining notes are on the crystal's structure and ground state.", "The gap in r²SCAN is typically 20 to 30% too narrow, by our tests."], "caution": "Some of these results are doubtful; see the notes after them.", "values": {"net_doping_per_cm3": [1e+18, 1e+19, 1e+20, 1e+21], "seebeck_coefficient_microvolt_per_K": {"300 K": [-600, -402, -203, -41], "600 K": [-663, -464, -267, -98], "900 K": [-716, -518, -322, -150]}, "seebeck_coefficient_with_scattering_by_density_of_states_microvolt_per_K": {"300 K": [-599, -401, -203, -1], "600 K": [-643, -445, -244, -34], "900 K": [-670, -472, -272, -74]}, "seebeck_coefficient_by_axis_microvolt_per_K": {"a": {"300 K": [-607, -408, -210, -45], "600 K": [-671, -473, -275, -106], "900 K": [-727, -528, -332, -159]}, "b": {"300 K": [-625, -431, -286, -225], "600 K": [-909, -710, -507, -212], "900 K": [-869, -670, -467, -222]}, "c": {"300 K": [-596, -398, -200, -34], "600 K": [-656, -458, -260, -89], "900 K": [-707, -509, -312, -141]}}, "conductivity_over_relaxation_time_1e18_per_ohm_m_s": {"300 K": [0.02, 0.2, 2.0, 19], "600 K": [0.02, 0.2, 2.0, 18], "900 K": [0.019, 0.19, 1.8, 17]}, "conductivity_over_relaxation_time_by_axis_1e18_per_ohm_m_s": {"a": {"300 K": [0.022, 0.22, 2.2, 24], "600 K": [0.023, 0.23, 2.3, 22], "900 K": [0.022, 0.22, 2.2, 21]}, "b": {"300 K": [4.6e-05, 0.00045, 0.004, 0.63], "600 K": [0.00022, 0.0023, 0.026, 0.91], "900 K": [0.00053, 0.0053, 0.057, 0.94]}, "c": {"300 K": [0.039, 0.39, 3.9, 33], "600 K": [0.037, 0.37, 3.6, 30], "900 K": [0.033, 0.33, 3.2, 28]}}, "fermi_level_above_the_conduction_band_bottom_eV": {"300 K": [-0.12, -0.06, 0.0, 0.18], "600 K": [-0.29, -0.17, -0.04, 0.16], "900 K": [-0.48, -0.3, -0.11, 0.12]}, "conductivity_mass_in_electron_masses": {"300 K": [1.4, 1.4, 1.4, 1.5], "600 K": [1.4, 1.4, 1.4, 1.6], "900 K": [1.5, 1.5, 1.5, 1.7]}, "seebeck_mass_in_electron_masses": {"300 K": [2.3, 2.3, 2.1, 1.4], "600 K": [1.9, 1.9, 1.8, 1.8], "900 K": [1.9, 1.9, 1.9, 2.0]}, "highest_power_factor_over_relaxation_time_1e10_W_per_m_K2_s": {"300 K": 8.8, "600 K": 18, "900 K": 37}, "doping_at_that_power_factor_per_cm3": {"300 K": 2e+20, "600 K": 4e+20, "900 K": 1e+21}, "seebeck_coefficient_at_that_power_factor_microvolt_per_K": {"300 K": -167, "600 K": -159, "900 K": -150}, "gap_of_these_bands_eV": 2.73}, "structure": {"cell": {"a": 5.701, "b": 29.168, "c": 5.722}, "sites": [["Ba", "8c", 0, 0.0677, 0], ["Ba", "8c", 0, 0.2016, 0.0016], ["Ti", "4a", 0, 0, 0.4855], ["Ti", "8c", 0, 0.1374, 0.4879], ["O", "8c", 0, 0.068, 0.5158], ["O", "8c", 0, 0.2036, 0.5152], ["O", "8d", 0.244, 0, 0.2691], ["O", "16e", 0.2446, 0.1369, 0.2669]], "relaxed_in": "r²SCAN", "starting_structure": "a calculated one from the Materials Project"}, "ground_state": {"method": "r²SCAN", "program": "dft", "energy_above_hull_meV_per_atom": 3, "magnetic_order": "none"}, "notes_on_the_results": {"notes": ["The bands have a gap of 2.73 eV, against a gap of 2.73 eV without spin–orbit coupling.", "The sums count the calculated bands' states within 1.2 eV of the band edges, with BoltzTraP2's limit on the Fermi function's argument (fd._FD_XMAX) set to 60. For the second set, our script finds the mean squared velocity at each energy in bins of 0.005 meV, on up to eight randomly shifted k-meshes.", "BoltzTraP2 interpolated the bands from 833 k-points that symmetry leaves distinct, and misses further points near the edges by about 1 meV. The crystal's lattice planes lie up to 14.6 Å apart, so each k-point near a band edge was put on a line of 16 across the zone, at right angles to those planes. As a check, the sums were repeated with lines of half as many, and with a Fourier series that is smoother from one line to the next, each time with other random shifts. That changes the given tables of Seebeck coefficients and conductivities by 2% or less, with a coefficient's size taken as at least 86 μV/K and at most 500.", "The values without an axis are for grains of all orientations side by side. It can conduct under 5% as well along b as it does at best, so the coefficient there is of little use.", "The highest power factor is sought among the dopings of 10¹⁷ to 10²¹ per cm³ that give the coefficient the carriers' own sign, and leave the Fermi level within 0.5 eV of the gap. At 900 K it is still rising at one of those limits."]}, "run_times": {"this_property": ["r²SCAN+SOC single point with band energies, 6 runs (17 atoms, 40 k-points): from 41 s (bands at 50 k-points) to 7.7 min (bands at 207 k-points) on 16 vCPUs, summing to 17 min.", "BoltzTraP2, band interpolation and Boltzmann transport, 3 runs (17 atoms, 38 bands): from 58 s (454 irreducible k-points) to 1.7 min (833 irreducible k-points) on 4 vCPUs (AMD EPYC), summing to 4.2 min.", "Together these used 4.9 vCPU-hours."]}}